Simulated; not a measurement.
{"formula": "Fr2KCrCl6", "space_group": "Fm-3m", "property": "effective masses", "method": {"name": "r²SCAN+U+rVV10 without spin–orbit coupling or phonons, as the bare bands' conductivity masses, averaged over each edge's carriers at 300 K", "program": "The DFT code and BoltzTraP2 26.3.1"}, "notes": ["The distance to the next band is the least at one k-point, among the states within 0.1 eV of the edge.", "The masses are averaged over magnetic domains.", "The moments are held in their order, which a real crystal may have lost at 300 K. Another order, even of nearly the same energy, can halve or double a heavy mass.", "These masses can depend strongly on the U, and with the same U two codes differed by a quarter in one of our tests. Real carriers in such a crystal may hop as small polarons, which are left out.", "The remaining notes are on the crystal's structure and ground state.", "Nearly all the compounds of Fr from which the hull is built are copies of like elements' compounds, so a missing competing phase is likelier than usual.", "In our tests on five chlorides and bromides, the gap in r²SCAN with a U was up to 1.5 eV too narrow.", "r²SCAN+U+rVV10 can choose the wrong magnetic order, or give one to a crystal that really has none."], "caution": "Some of these results are doubtful; see the notes after them.", "values": {"electron_mass_mₑ": 2.3, "electron_density_of_states_mass_mₑ": 2.9, "effective_density_of_conduction_states_at_300_K_per_cm3": 1.3e+20, "distance_to_the_next_conduction_band_of_its_spin_eV": 0.04, "hole_mass_mₑ": 11, "hole_density_of_states_mass_mₑ": 12, "effective_density_of_valence_states_at_300_K_per_cm3": 1.1e+21, "distance_to_the_next_valence_band_of_its_spin_eV": 0.0}, "structure": {"cell": {"a": 10.63}, "sites": [["Fr", "8c", 0.25, 0.25, 0.25], ["K", "4a", 0, 0, 0], ["Cr", "4b", 0.5, 0.5, 0.5], ["Cl", "24e", 0.278, 0, 0]], "relaxed_in": "r²SCAN+U+rVV10 (U = 1 eV on Cr)", "starting_structure": "a guess, made by putting other elements into another crystal's structure, with its cell estimated from like compounds, by learned potentials and a fit to DFT's volumes"}, "ground_state": {"method": "r²SCAN+U+rVV10", "program": "dft", "energy_above_hull_meV_per_atom": 0, "magnetic_order": "antiferromagnetic"}, "notes_on_the_results": {"notes": ["HSE06 puts a band edge in another valley, so the masses may differ from these.", "The magnetic cell is twice as large as the crystal's primitive cell. That folds the bands, so the next band can be the same one, brought from another wavevector.", "The remaining notes are on the crystal's structure and ground state.", "The spins lie 7.5 Å or more apart and hardly couple, so they would be paramagnetic at all but the lowest temperatures."], "on_the_method": {"known_error": "We have no test on magnets or on bands as narrow as its holes', whose masses depend strongly on the functional and the U, and whose real carriers often hop as small polarons."}}, "run_times": {"this_property": ["r²SCAN+U+rVV10 single point with band energies, 5 runs (20 atoms, 64 k-points, spin-polarised): from 44 s (bands at 18 k-points) to 3.8 min (bands at 320 k-points) on 16 vCPUs (Intel Xeon), summing to 10 min.", "BoltzTraP2, band interpolation and Boltzmann transport (20 atoms, 32 bands, 296 irreducible k-points): 5 s on 4 vCPUs (Intel Xeon).", "Together these used 2.8 vCPU-hours."]}}